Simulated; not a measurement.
{"formula": "BiCu2Se3", "space_group": "Cc", "property": "orbital make-up of the electronic states", "method": {"name": "r²SCAN+rVV10, with Löwdin's projections of the states", "program": "our DFT code", "known_error": "In our tests on 61 crystals, our DFT code and VASP agreed within 0.05 eV on a centre and 1 point on a share nine times in ten, but another choice of orbitals often changes a share by 10 to 60% of itself, and typically moves a centre by 0.1 eV, or by 0.3 for an early metal's d and 0.7 for a metal's p."}, "notes": ["Our DFT code projects the states on free atoms' orbitals, made orthogonal by Löwdin's method, and our own script averages over energy, so counts and shares are approximate.", "A shell's centre is the mean energy of the middle 80% of its filled states, over all its element's atoms, and its marks are the means around their 10% and 90% points. Its count includes its share of the bonds, so a formally empty shell has one too.", "Energies are from the Fermi level, and states are counted down to −12 eV, or −17 for Bi 6s, Bi 6p and Se 4p. A shell may have gaps between its marks, so its centre is a mean and needn't be a level. Weight in a distant band can pull a mark far out, and the centre too.", "Densities of states are of both spins, and are converged to about 5%, except beside narrow peaks and in dips. Those at the Fermi level are averaged over about 0.1 eV, so beside a steep edge they take in its tail.", "The rest of the states lies in shells that aren't named, such as most elements' outer s, or in no orbital, as between the atoms. Most metals' empty p shells aren't projected on, so their neighbours' counts and shares take in part of that weight.", "These states are calculated without spin–orbit coupling, which would split Bi 6p and Se 4p."], "structure": {"cell": {"a": 6.571, "b": 13.74, "c": 6.523, "beta": 106.7}, "sites": [["Bi", "4a", 0, 0.0976, 0], ["Cu", "4a", 0.0209, 0.4274, 0.9585], ["Cu", "4a", 0.026, 0.2648, 0.4609], ["Se", "4a", 0.3898, 0.2155, 0.5857], ["Se", "4a", 0.3935, 0.3849, 0.0667], ["Se", "4a", 0.4342, 0.081, 0.0804]], "relaxed_in": "r²SCAN+rVV10", "starting_structure": "a calculated one from the Alexandria database"}, "values": {"filled_shells": {"Bi 6s": {"electrons_per_atom": 1.9, "centre_eV": -10.86, "lower_mark_eV": -14.2, "upper_mark_eV": -5.1}, "Bi 6p": {"electrons_per_atom": 2.4, "centre_eV": null, "lower_mark_eV": null, "upper_mark_eV": -1.1}, "Cu 3d": {"electrons_per_atom": 9.7, "centre_eV": -2.38, "lower_mark_eV": -3.9, "upper_mark_eV": -1.1}, "Se 4p": {"electrons_per_atom": 4.7, "centre_eV": -3.29, "lower_mark_eV": -5.3, "upper_mark_eV": -0.6}}, "states_at_the_fermi_level_per_eV_per_atom": 0.62, "mean_states_per_eV_per_atom_in_ranges_from_the_fermi_level": {"−1.5 to 0 eV": 0.8, "−0.3 to 0 eV": 0.63, "0 to 0.3 eV": 0.42, "0 to 1.5 eV": 0.17}, "shares_at_the_fermi_level_percent": {"Se 4p": 59, "Cu 3d": 33, "Bi 6p": 3, "Bi 6s": 1, "the rest": 4}, "states_at_the_fermi_level_per_eV_per_atom_of_its_element": {"Bi 6s": 0.053, "Bi 6p": 0.11, "Cu 3d": 0.6, "Se 4p": 0.73}}, "ground_state": {"method": "r²SCAN+rVV10", "program": "our DFT code", "energy_above_hull_meV_per_atom": 76, "magnetic_order": "none"}, "notes_on_the_results": {"notes": ["Part of Bi 6p lies far down, among the s bands, which pull its lower mark down to −10.1 eV, and can pull its centre too, which comes out at −3.86 eV, so neither is given as a value.", "Within 1.5 eV of the Fermi level the density of states, per eV and atom and averaged over about 0.1 eV, is highest (1.12) at the lower end of that range. Unaveraged, it is under 0.002, as in a gap or a very light band, from about +0.63 to +0.98 eV."]}, "run_times": {"this_property": ["Our DFT code, r²SCAN+rVV10 single point with density of states (12 atoms, 6×6×6 k-mesh, 1,584-point k-mesh for the density of states): 4.0 min on 16 vCPUs (Intel Xeon)."]}}